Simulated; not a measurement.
{"title": "A matched pair for the selective deposition of HfO₂: HfCl₄, with aniline as the inhibitor, on Mo(110) and on SiO₂", "precursor": "HfCl₄ [hafnium tetrachloride]", "inhibitor": "aniline", "co-reactant": "H₂O [water]", "series": ["Selective deposition: HfCl₄ [hafnium tetrachloride], after aniline, on two surfaces. The first is each member in turn, and the second is amorphous SiO₂ with 4.1 OH per nm²", "Selective deposition: each precursor, after aniline, on two surfaces. The first is bare Mo(110), and the second is amorphous SiO₂ with 4.1 OH per nm²", "Selective deposition: HfCl₄ [hafnium tetrachloride], after each inhibitor, on two surfaces. The first is bare Mo(110), and the second is amorphous SiO₂ with 4.1 OH per nm²"], "method": "Plane-wave PAW DFT, on periodic slabs. Learned potentials quenched any glass and proposed the poses and paths, and r²SCAN+rVV10 refined the lowest, so it gives the structures, bond lengths and charges. The other functionals' energies are single points on those structures, with hybrids only where the slab has a gap. A lower pose or path may exist, and only a few sorts of first reaction were searched. On a layer those were up to three sorts at what is left of the surface, and one attack on the inhibitor.", "known_errors": "Such calculations failed our test of whether they predict a measured selectivity. A kinetic rule, which we fixed beforehand, turned their energies into a call of growth on one surface, on the other, or with no selectivity. It was right for 22 of 50 published cases (44%), where always saying “no selectivity” is right for 25. Of the 25 selective cases it got 6 and had 3 backwards, and it called 9 of the other 25 selective. Where all the functionals agreed it was right for 19 of 38. On 24 further cases it got 11, as does that same guess. This tests the slabs, the energies and that rule together, and says nothing of any one energy's accuracy. The simpler comparisons of rates that are given here weren't tested themselves, and neither they nor the methods' agreement should be read as a forecast of whether or where a film grows. Each surface is one small, ideal patch, which is taken to stay as it is. A rate is that of the most reactive site that was found, however scarce, so a face with few such sites can seem as reactive as one with many. Steps, grain boundaries, dirt, later reactions, the precursor's decomposition in the gas and the growth of nuclei are left out, so a ratio of first steps' rates isn't a film's selectivity. This method's transition states missed our check against measurements: r²SCAN+rVV10 put 18 of 19, mostly of small molecules on silicon and metals, lower against the gas than experiments do, and was off by 0.38 eV on average (76% of their mean size, or 3.7 decades in a rate at 250 °C), and rev-vdW-DF2 by 0.30 eV (59%). A second check judged r²SCAN+rVV10's mean errors by pass marks that we fixed beforehand. Its measurements are mostly of small molecules, and its desorptions mostly of weakly bound ones, near 200 K. The 55 free-energy barriers to desorption from metals were 22% off, mostly too high, which passes, but is no better than guessing one value for all (rev-vdW-DF2 was 30% off, mostly too low, and misses). Without Au and Ag r²SCAN+rVV10's error is 32%, which would miss. The 31 on bare oxides and graphite were 18% off, which passes (rev-vdW-DF2 was 29% off, and misses). The 20 prefactors of desorption were 1.5 decades off, mostly too high, which only just passes, but is no better than guessing one value for all. The 16 free-energy barriers to a first reaction on metals were 26% off, mostly too low, which misses (rev-vdW-DF2 was 26% off, mostly too low, and misses). The 14 free-energy barriers to a layer's decomposition on metals were 51% off, mostly too high, which misses, and is no better than guessing one value for all (rev-vdW-DF2 was 50% off, and misses). The worst was four times too high, in a perfect layer that left its fragments no free site, and 3 more layers gave no value. The 10 chances that a precursor reacts at a collision were 4.2 decades off, too high in 8, which misses, and is no better than guessing one value for all (rev-vdW-DF2 was 4.0 decades off, too high in 8, and misses). About half of those references are our estimates from the dose that saturates a face, whereas the calculation is for its best site. The 12 chances that H₂ or CH₄ reacts at a collision with a metal were 1.6 decades off, too high in 12, which passes (rev-vdW-DF2 was 1.0 decades off, too high in 10, and passes). The 43 full layers' densities were 27% off, which misses. On metals the outcome was right for 42 of 43 molecules that react on heating, and 18 of 27 that leave whole, which misses. Another 5 of its slowest cases hadn't ended. No rate was checked for a precursor of Mo, Ru or Hf, on a native oxide, or for any precursor on a layer. The SiO₂ slab isn't in its lowest form. The values here count from the slab as it was prepared, unless they say otherwise.", "definitions": "Energies are electronic ones, in eV, with no zero-point term. A binding energy, a top and a reaction energy count from the surface and the molecule apart, and are negative where they lie lower. A reaction's top is its highest saddle, or what stands in for one, and its products may lie higher still. Its barrier is that top above the whole molecule's bound state, as it's given. No barrier was searched between that state and the gas or a path's start, so the desorption barrier is taken as the binding's size. A reaction's values are those of the site where its path was followed, and its product may lie lower at another. A table of the fastest reaction's rates takes each method's own fastest at each temperature. But on a layer each reaction's way in from the gas was followed too, and gives the top where it's the harder step. A layer's loss counts from the intact layer, with any co-reactant apart. It's that of one of the better-held molecules, so a weaker one may go sooner, and the last ones later. A method that has no value for it is given r²SCAN+rVV10's in the fates. Those and the uptakes are a freshly dosed layer's, before any co-reactant. A star marks what is bound to the surface, and ·H a molecule or ligand that has taken up a hydrogen.", "rates": {"about": "Rates are by transition-state theory, from each named method's energies on r²SCAN+rVV10's structures, with a value for each temperature. The spread is the range of the methods' logarithms. rev-vdW-DF2 and optB88-vdW are close kin, so their agreement shows little. Gases are ideal, with their translation, rigid rotation, symmetry number and spin. Calculated vibrations are r²SCAN+rVV10's harmonic ones, of the whole molecule and of the surface's light atoms that it engages. A small imaginary one counts as real, and any under 50 cm⁻¹ is raised to that. Vibrations from the clean face are r²SCAN+rVV10's harmonic ones for the same sort of state without the inhibitor, so they leave out any entropy that crowding takes. Estimated vibrations come from a rule of ours, which turns a gas's rigid motions into soft vibrations and is fitted to calculated ones, so their prefactors are only typical ones. On 919 calculated states, most of them outside that fit, it misses the free energy's thermal part by 12% on average (about 13-fold in a rate at 280 °C), and by far more with bulky ligands, so it's shifted to match a like calculated state where there is one. Every site is taken to cover 0.2 nm², to match the calculated one, to ignore its neighbours and to trap each molecule that strikes it while it's empty. Desorption follows from that by detailed balance. “At once” marks a constant over kT/h, about 10¹³ s⁻¹, where this theory fails and no spread is given. A reaction's rate is how fast an unreacted site is converted for good, if that were its only reaction. A product can fall back until its by-product leaves, or until a further step uses it up, which is assumed to take a second. Only the time that a site spends unreacted is counted, so a rate can exceed that step's. A layer's group that leaves as a molecule counts as lost only once it's in the gas. An H atom that splits off an arriving molecule on a metal is assumed not to return. The rate includes the wait for a molecule, so it can't exceed the collisions, and methods that all reach that limit may still differ on the barrier. Tunnelling, other conformers and a weakly bound molecule's free gliding are left out, so the spread isn't the whole error. These are single steps on an ideal face, and not rates of growth.", "celsius": [150, 250, 350], "pressures_Pa": {"precursor": 10, "inhibitor": 100, "co-reactant": 100}}, "surfaces": {"Mo(110)": {"is": "bare Mo(110)", "work_function_eV": {"r²SCAN+rVV10": 4.74}}, "SiO₂": {"is": "amorphous SiO₂ with 4.1 OH per nm²", "note": "This is one patch of 1.5 nm² of one glass, whose sites differ from each other and from other patches'. It has strained small rings, and hollows about 5 Å deep.", "slab's_band_edges_from_the_vacuum_eV": {"r²SCAN+rVV10": {"highest_filled": -8.15, "lowest_empty": -1.93}, "HSE06-D3(BJ)": {"highest_filled": -9.09, "lowest_empty": -1.75}}}}, "precursor_on_the_clean_surfaces": {"Mo(110)": {"cell": "1.12 nm², 64 atoms before the gas, 3×3 k-points and 510 eV", "whole_molecule": {"held_by": "4 bonds between its Hf and the face's Mo and 6 bonds between its Cl and the face's Mo", "shortest_distances_Å": {"its Hf to the face's Mo": 2.73, "its Cl to the face's Mo": 2.55}, "its_most_stretched_bond": "Hf–Cl, by 17%", "bader_charge_of_the_bound_molecule_e": -1.01, "binding_energy_eV": {"r²SCAN+rVV10": -3.23, "rev-vdW-DF2": -2.88, "optB88-vdW": -2.82, "spread": "0.41 eV (13%)"}, "vibrations": "calculated", "desorption": {"log10_prefactor_per_second_at_250_C": 17.1, "log10_rate_constant_per_second": {"r²SCAN+rVV10": [-20.1, -13.0, -8.2], "rev-vdW-DF2": [-15.9, -9.6, -5.3], "optB88-vdW": [-15.2, -9.0, -4.9], "spread": [4.9, 4.0, 3.3]}}}, "fastest_reaction_by_r²SCAN+rVV10_at_250_C": {"equation": "HfCl₄ → HfCl₃* + Cl*", "doubts": ["Some of these results are doubtful; see the notes after them."], "sort": "scission of its Hf–Cl bond", "lengths_at_its_top_Å": {"Hf–Cl, parting": 3.17}, "bader_charge_of_the_gas's_atoms_at_its_end_e": -1.1, "barrier_eV": {"r²SCAN+rVV10": 0.05, "rev-vdW-DF2": 0.04, "optB88-vdW": 0.06, "spread": "0.02 eV"}, "top_eV": {"r²SCAN+rVV10": -3.18, "rev-vdW-DF2": -2.84, "optB88-vdW": -2.76, "spread": "0.42 eV (13%)"}, "reaction_energy_eV": {"r²SCAN+rVV10": -3.18, "rev-vdW-DF2": -2.85, "optB88-vdW": -2.76, "spread": "0.42 eV (13%)"}, "vibrations": "calculated and estimated", "log10_prefactor_per_second_at_250_C": 13.1, "notes_on_the_results": {"doubts": ["By r²SCAN+rVV10 at 250 °C its product mostly falls back, so its rate rests on the assumed further step, and would be higher if that is quicker, as when its parts move apart on the metal or one of them desorbs.", "Its product is only a shoulder just past the saddle, and no settled form of it was found.", "Its top has no imaginary vibration among the atoms that were moved, so it's very flat, or needs more of the face to move."]}}, "log10_rate_of_the_fastest_reaction_per_site_per_second": {"r²SCAN+rVV10": [-0.6, -0.5, -0.4], "rev-vdW-DF2": [-0.4, -0.3, -0.3], "optB88-vdW": [-0.7, -0.6, -0.5], "spread": [0.3, 0.3, 0.2]}}, "SiO₂": {"cell": "1.45 nm², 101 atoms before the gas, 1×1 k-points and 540 eV", "whole_molecule": {"held_by": "2 bonds between its Hf and the face's O and 2 hydrogen bonds between its Cl and the face's H", "shortest_distances_Å": {"its Hf to the face's O": 2.32, "its Cl to the face's H": 2.36}, "its_most_stretched_bond": "Hf–Cl, by 6%", "bader_charge_of_the_bound_molecule_e": -0.04, "binding_energy_eV": {"r²SCAN+rVV10": -1.32, "rev-vdW-DF2": -1.03, "optB88-vdW": -1.28, "HSE06-D3(BJ)": -1.36, "ωB97M-V": -1.44, "spread": "0.41 eV (31%)"}, "vibrations": "calculated", "desorption": {"log10_prefactor_per_second_at_250_C": 17.4, "log10_rate_constant_per_second": {"r²SCAN+rVV10": [3.0, 5.7, 7.6], "rev-vdW-DF2": [6.4, 8.5, 9.9], "optB88-vdW": [3.5, 6.2, 8.0], "HSE06-D3(BJ)": [2.5, 5.4, 7.3], "ωB97M-V": [1.6, 4.6, 6.7], "spread": [4.8, 3.9, 3.2]}}}, "fastest_reaction_by_r²SCAN+rVV10_at_250_C": {"equation": "O–H* + HfCl₄ → O–HfCl₃* + HCl", "sort": "exchange of its Cl with the face's O–H", "lengths_at_its_top_Å": {"O–H, parting": 1.39, "H–Cl, forming": 1.43, "Hf–O, forming": 2.1}, "barrier_eV": {"r²SCAN+rVV10": 0.59, "rev-vdW-DF2": 0.57, "optB88-vdW": 0.59, "HSE06-D3(BJ)": 0.63, "ωB97M-V": 0.72, "spread": "0.15 eV (25%)"}, "top_eV": {"r²SCAN+rVV10": -0.73, "rev-vdW-DF2": -0.47, "optB88-vdW": -0.69, "HSE06-D3(BJ)": -0.73, "ωB97M-V": -0.72, "spread": "0.26 eV (36%)"}, "reaction_energy_with_the_by_product_in_the_gas_eV": {"r²SCAN+rVV10": -0.56, "rev-vdW-DF2": -0.43, "optB88-vdW": -0.59, "HSE06-D3(BJ)": -0.66, "ωB97M-V": -0.67, "spread": "0.24 eV (43%)"}, "desorption_barrier_of_the_by_product_eV": {"r²SCAN+rVV10": 0.5, "rev-vdW-DF2": 0.4, "optB88-vdW": 0.49, "HSE06-D3(BJ)": 0.43, "ωB97M-V": 0.49, "spread": "0.10 eV (20%)"}, "vibrations": "calculated", "log10_prefactor_per_second_at_250_C": 12.5}, "log10_rate_of_the_fastest_reaction_per_site_per_second": {"r²SCAN+rVV10": [4.2, 4.1, 4.0], "rev-vdW-DF2": [4.1, 3.7, 3.1], "optB88-vdW": [4.2, 4.1, 4.0], "HSE06-D3(BJ)": [4.2, 4.1, 4.0], "ωB97M-V": [4.1, 4.1, 4.0], "spread": [0.1, 0.4, 0.9]}}}, "inhibitor_on_the_clean_surfaces": {"Mo(110)": {"cell": "1.12 nm², 64 atoms before the gas, 3×3 k-points and 510 eV", "whole_molecule": {"held_by": "10 bonds between its C and the face's Mo and 1 bond between its N and the face's Mo", "shortest_distances_Å": {"its C to the face's Mo": 2.2, "its N to the face's Mo": 2.3}, "its_most_stretched_bond": "C–C, by 5%", "bader_charge_of_the_bound_molecule_e": -0.97, "binding_energy_eV": {"r²SCAN+rVV10": -3.47, "rev-vdW-DF2": -3.16, "optB88-vdW": -2.94, "spread": "0.53 eV (15%)"}, "vibrations": "calculated", "desorption": {"log10_prefactor_per_second_at_250_C": 19.2, "log10_rate_constant_per_second": {"r²SCAN+rVV10": [-22.3, -14.3, -9.0], "rev-vdW-DF2": [-18.6, -11.3, -6.4], "optB88-vdW": [-16.0, -9.2, -4.7], "spread": [6.3, 5.1, 4.3]}}}, "fastest_reaction_by_r²SCAN+rVV10_at_250_C": {"equation": "aniline → NHPh* + H*, by N–H scission", "doubts": ["Some of these results are doubtful; see the notes after them."], "sort": "scission of its N–H bond", "lengths_at_its_top_Å": {"N–H, parting": 1.4}, "bader_charge_of_the_gas's_atoms_at_its_end_e": -1.69, "barrier_eV": {"r²SCAN+rVV10": 0.92, "rev-vdW-DF2": 0.9, "optB88-vdW": 0.92, "spread": "0.02 eV (2%)"}, "reaction_energy_eV": {"r²SCAN+rVV10": -3.72, "rev-vdW-DF2": -3.34, "optB88-vdW": -3.16, "spread": "0.56 eV (15%)"}, "vibrations": "calculated", "log10_prefactor_per_second_at_250_C": 13.4, "notes_on_the_results": {"doubts": ["By r²SCAN+rVV10 at 250 °C its H could return within a second, so its rate holds only if that H is carried off.", "Its reaction energy is that of a lower form of the product, to which no way was calculated."]}}, "log10_rate_of_the_fastest_reaction_per_site_per_second": {"r²SCAN+rVV10": [4.4, 5.3, 5.3], "rev-vdW-DF2": [4.6, 5.3, 5.3], "optB88-vdW": [4.4, 5.3, 5.3], "spread": [0.2, 0.0, 0.0]}, "other_reactions": [{"equation": "aniline → C₆H₆N* + H*, by C–H scission", "r²SCAN+rVV10": {"reaction_energy_eV": -3.48}}]}, "SiO₂": {"cell": "1.45 nm², 101 atoms before the gas, 1×1 k-points and 540 eV", "whole_molecule": {"held_by": "1 hydrogen bond between its N and the face's H", "shortest_distances_Å": {"its N to the face's H": 1.73}, "bader_charge_of_the_bound_molecule_e": 0.11, "binding_energy_eV": {"r²SCAN+rVV10": -1.13, "rev-vdW-DF2": -1.03, "optB88-vdW": -1.3, "HSE06-D3(BJ)": -1.16, "ωB97M-V": -1.17, "spread": "0.27 eV (24%)"}, "vibrations": "calculated", "desorption": {"log10_prefactor_per_second_at_250_C": 17.4, "log10_rate_constant_per_second": {"r²SCAN+rVV10": [5.1, 7.5, 9.0], "rev-vdW-DF2": [6.3, 8.5, 9.9], "optB88-vdW": [3.1, 5.8, 7.7], "HSE06-D3(BJ)": [4.7, 7.2, 8.8], "ωB97M-V": [4.7, 7.1, 8.7], "spread": [3.2, 2.7, 2.2]}}}, "fastest_reaction_by_r²SCAN+rVV10_at_250_C": {"equation": "OH* + aniline → NHPh* + H₂O", "doubts": ["Some of these results are doubtful; see the notes after them."], "sort": "condensation of its N–H with the face's O–H group", "lengths_at_its_top_Å": {"N–H, parting": 1.34, "O–H, parting": 1.34, "Si–N, forming": 1.85, "H–O, forming": 1.18}, "barrier_eV": {"r²SCAN+rVV10": 1.66, "rev-vdW-DF2": 1.54, "optB88-vdW": 1.68, "HSE06-D3(BJ)": 1.67, "ωB97M-V": 1.8, "spread": "0.26 eV (16%)"}, "desorption_barrier_of_the_by_product_eV": {"r²SCAN+rVV10": 0.5, "rev-vdW-DF2": 0.38, "optB88-vdW": 0.46, "HSE06-D3(BJ)": 0.39, "ωB97M-V": 0.47, "spread": "0.12 eV (24%)"}, "vibrations": "calculated", "log10_prefactor_per_second_at_250_C": 11.8, "notes_on_the_results": {"doubts": ["An approximate top stands in for its transition state, so its rate is rough.", "Its top is a saddle that a separate search of ours found, and wasn't converged again here."]}}, "log10_rate_of_the_fastest_reaction_per_site_per_second": {"r²SCAN+rVV10": [-6.4, -4.9, -4.1], "rev-vdW-DF2": [-5.8, -4.7, -4.0], "optB88-vdW": [-6.5, -3.6, -3.0], "HSE06-D3(BJ)": [-6.5, -4.7, -4.0], "ωB97M-V": [-8.1, -5.9, -5.0], "spread": [2.3, 2.3, 2.0]}, "other_reactions": [{"equation": "aniline → NHPh* + H*, by N–H scission, opening one of the face's Si–O bonds", "r²SCAN+rVV10": {"reaction_energy_eV": -0.46}, "notes_on_the_results": {"doubts": ["At 250 °C its product mostly falls back."]}}]}}, "inhibitor_layers": {"Mo(110)": {"form": "a layer of C₆H₆N from aniline, held by N–Mo and C–Mo bonds (aniline → C₆H₆N* + ½ H₂)", "molecules_in_the_cell": 4, "molecules_per_nm2": 2.6, "height_Å": 2.8, "bonds_to_the_face": {"N–Mo": {"for_each_molecule": 2.2, "mean_Å": 2.29}, "C–Mo": {"for_each_molecule": 9.5, "mean_Å": 2.43}}, "share_of_the_face_hidden_from_above": 0.93, "widest_opening_from_above_Å": 1.1, "widest_opening_with_one_missing_Å": 4.7, "energy_of_adding_the_first_eV": {"r²SCAN+rVV10": -3.3, "rev-vdW-DF2": -3.06, "optB88-vdW": -2.84, "spread": "0.46 eV (14%)"}, "loss_by_H₂O": {"equation": "C₆H₆N* + H₂O → aniline + OH*", "doubts": ["Some of these results are doubtful; see the notes after them."], "top_eV": {"r²SCAN+rVV10": 0.91, "rev-vdW-DF2": 1.06, "optB88-vdW": 1.07, "spread": "0.16 eV (18%)"}, "note": "In r²SCAN+rVV10 its top is crossed far faster than this, and the rate is set by the escape of what leaves.", "reaction_energy_with_the_by_product_adsorbed_eV": {"r²SCAN+rVV10": 0.42, "rev-vdW-DF2": 0.57, "optB88-vdW": 0.59, "spread": "0.17 eV (40%)"}, "reaction_energy_with_the_by_product_in_the_gas_eV": {"r²SCAN+rVV10": 2.07, "rev-vdW-DF2": 1.86, "optB88-vdW": 1.59, "spread": "0.48 eV (23%)"}, "the_same_with_the_product_settled_to_a_lower_form_which_the_rates_do_not_use_eV": {"r²SCAN+rVV10": 1.45, "rev-vdW-DF2": 1.27, "optB88-vdW": 1.01, "spread": "0.44 eV (30%)"}, "vibrations": "calculated", "notes_on_the_results": {"doubts": ["The layer is crowded, in that its weakest molecule gains 0.5 eV less than a lone one in r²SCAN+rVV10. Any one molecule's loss can relieve that, so a fast loss may only thin the layer."]}}}, "SiO₂": {"form": "a layer of C₆H₆N from aniline, held by N–Si bonds, in place of some of the face's OH (aniline + OH* → C₆H₆N* + H₂O)", "molecules_in_the_cell": 5, "molecules_per_nm2": 3.4, "height_Å": 3.9, "bonds_to_the_face": {"N–Si": {"mean_Å": 1.7}}, "hydrogen_bonds": {"the face's O–H to its N": {"for_each_molecule": 0.2, "mean_Å": 1.78}, "its N–H to the face's O": {"for_each_molecule": 0.2, "mean_Å": 2.17}}, "share_of_the_face_hidden_from_above": 0.81, "widest_opening_from_above_Å": 3.2, "widest_opening_with_one_missing_Å": 4.3, "energy_of_adding_the_first_eV": {"r²SCAN+rVV10": 0.11, "rev-vdW-DF2": 0.12, "optB88-vdW": -0.07, "HSE06-D3(BJ)": -0.05, "ωB97M-V": 0.0, "spread": "0.19 eV (173%)"}, "notes_on_the_results": {"doubts": ["By r²SCAN+rVV10 this form wouldn't be taken up in 100 s at 100 Pa and then stay for a second, between 100 and 300 °C, so the layer may not form.", "At 200 °C, with the inhibitor at 100 Pa and what it gives off at 0.1 Pa, this layer's free energy is about 0.4 eV a cell above that of a layer of 1 molecule, by r²SCAN+rVV10 and a lone molecule's thermal terms. So it would fill only with more of the inhibitor, or less of that gas."]}}}, "precursor_on_a_full_layer": {"Mo(110)": {"cell": "1.54 nm², with 140 atoms in the slab and its layer, 2×2 k-points and a cutoff of 510 eV", "not_searched": ["The products of an attack at the N that anchors the inhibitor, with a ligand going to the face's Mo didn't keep their bonds as DFT relaxed them."], "whole_molecule": {"held_by": "bonding of its Hf to an inhibitor's C and hydrogen bonding of its Cl to an inhibitor's H", "shortest_distances_Å": {"its Cl to an inhibitor's H": 2.39, "its Hf to an inhibitor's C": 2.61}, "height_of_its_Hf_above_the_undisturbed_layer's_highest_heavy_atom_Å": 2.6, "bader_charge_of_the_bound_molecule_e": -0.13, "binding_energy_eV": {"r²SCAN+rVV10": -0.71, "rev-vdW-DF2": -0.53, "optB88-vdW": -0.69, "spread": "0.18 eV (25%)"}, "vibrations": "estimated", "desorption": {"log10_prefactor_per_second_at_250_C": 17.1, "log10_rate_constant_per_second": {"r²SCAN+rVV10": [9.9, 11.3, 12.2], "rev-vdW-DF2": [12.0, 13.0, "at once"], "optB88-vdW": [10.2, 11.5, 12.4], "spread": [2.1, 1.7, null]}}}, "fastest_reaction_by_r²SCAN+rVV10_at_250_C": {"equation": "HfCl₄ → HfCl₃* + Cl*", "doubts": ["Some of these results are doubtful; see the notes after them."], "sort": "scission of its Hf–Cl bond", "lengths_at_its_top_Å": {"Hf–Cl, parting": 3.57}, "barrier_eV": {"r²SCAN+rVV10": 1.09, "rev-vdW-DF2": 0.97, "optB88-vdW": 0.72, "spread": "0.37 eV (34%)"}, "top_eV": {"r²SCAN+rVV10": 0.38, "rev-vdW-DF2": 0.44, "optB88-vdW": 0.04, "spread": "0.40 eV (105%)"}, "reaction_energy_eV": {"r²SCAN+rVV10": -0.49, "rev-vdW-DF2": -0.32, "optB88-vdW": -0.63, "spread": "0.31 eV (63%)"}, "vibrations": "from the clean face and estimated", "log10_prefactor_per_second_at_250_C": 13.1, "notes_on_the_results": {"doubts": ["By r²SCAN+rVV10 at 250 °C its product mostly falls back, so its rate rests on the assumed further step, and would be higher if that is quicker.", "Its saddle wasn't followed down to the reactants and the products.", "The search moved inhibitors by up to 2.1 Å across the face, and the energies include that. No barrier to those moves was calculated, so the layer may block more than this shows."]}}, "log10_rate_of_the_fastest_reaction_per_site_per_second": {"r²SCAN+rVV10": [-8.4, -9.3, -10.0], "rev-vdW-DF2": [-10.4, -11.0, -11.3], "optB88-vdW": [-6.7, -8.0, -8.8], "spread": [3.7, 3.0, 2.5]}}, "SiO₂": "It wasn't calculated, since this layer isn't shown to stay at any of these temperatures, by any of the methods."}, "precursor_on_a_layer_with_one_molecule_missing": {"Mo(110)": {"cell": "1.54 nm², with 127 atoms in the slab and its layer, 2×2 k-points and a cutoff of 510 eV", "not_searched": ["No further reaction was searched, since in the learned potential the precursor reacts freely with the face itself."], "whole_molecule": {"held_by": "bonding of its Hf to the face's Mo, bonding of its Cl to the face's Mo and hydrogen bonding of its Cl to an inhibitor's H", "shortest_distances_Å": {"its Cl to the face's Mo": 2.54, "its Hf to the face's Mo": 2.64}, "height_of_its_Hf_above_the_undisturbed_layer's_highest_heavy_atom_Å": 0.1, "bader_charge_of_the_bound_molecule_e": -0.86, "binding_energy_eV": {"r²SCAN+rVV10": -2.9, "rev-vdW-DF2": -2.52, "optB88-vdW": -2.57, "spread": "0.38 eV (13%)"}, "vibrations": "estimated", "desorption": {"log10_prefactor_per_second_at_250_C": 17.1, "log10_rate_constant_per_second": {"r²SCAN+rVV10": [-16.2, -9.8, -5.5], "rev-vdW-DF2": [-11.7, -6.2, -2.4], "optB88-vdW": [-12.2, -6.6, -2.8], "spread": [4.5, 3.6, 3.1]}}}, "fastest_reaction_by_r²SCAN+rVV10_at_250_C": {"equation": "HfCl₄ → HfCl₃* + Cl*", "doubts": ["Some of these results are doubtful; see the notes after them."], "sort": "scission of its Hf–Cl bond", "lengths_at_its_top_Å": {"Hf–Cl, parting": 3.53}, "barrier_eV": {"r²SCAN+rVV10": 0.25, "rev-vdW-DF2": 0.24, "optB88-vdW": 0.26, "spread": "0.02 eV (8%)"}, "top_eV": {"r²SCAN+rVV10": -2.65, "rev-vdW-DF2": -2.28, "optB88-vdW": -2.31, "spread": "0.37 eV (14%)"}, "reaction_energy_eV": {"r²SCAN+rVV10": -3.02, "rev-vdW-DF2": -2.57, "optB88-vdW": -2.46, "spread": "0.56 eV (19%)"}, "vibrations": "from the clean face and estimated", "log10_prefactor_per_second_at_250_C": 13.1, "notes_on_the_results": {"doubts": ["By r²SCAN+rVV10 at 250 °C its product mostly falls back, so its rate rests on the assumed further step, and would be higher if that is quicker, as when its parts move apart on the metal or one of them desorbs."]}}, "log10_rate_of_the_fastest_reaction_per_site_per_second": {"r²SCAN+rVV10": [1.4, 1.2, 1.0], "rev-vdW-DF2": [0.5, 0.4, 0.4], "optB88-vdW": [-1.2, -1.0, -0.8], "spread": [2.6, 2.2, 1.8]}}, "SiO₂": "It wasn't calculated, since this layer isn't shown to stay at any of these temperatures, by any of the methods."}, "comparison": {"about": "These are calculated steps on ideal slabs, and no forecast of whether or where a film grows, even where the methods agree. A rule that we built on such steps called 22 of 50 published cases of selective deposition rightly (44%), where always saying “no selectivity” gets 25. What follows comes from the same states as the rates above. The precursor's uptake is how often an empty site gains it for at least a second. Where the bound molecule stays that long, every collision is assumed to count, less any that a calculated saddle before that state turns back. Otherwise it's the collisions times the chance of its likeliest reaction that leaves its central atom there. It has a range where a product can fall back or carry that atom off, or where the whole molecule, if it ignored its neighbours, would fill most sites but leaves within a second, as the further step that uses that state up takes a second or no time. Where r²SCAN+rVV10 has a by-product leave within that second, its calculated exit is the further step, and gives no range. By our own criterion the inhibitor stays where a lone molecule takes the layer's form within 100 s at 100 Pa, and then can't return to the gas within a second. A form that loses an H to a metal, or an acidic one to a bare metallic nitride's N or a metal's adsorbed O (whose hop to the metal is assumed), stays instead unless it's over 0.2 eV uphill in free energy, with that H adsorbed or gone as H₂ at 0.1 Pa, and always where we lack the H's energy. The layer is then taken to be complete, unless heat removes one of its molecules, or takes one over the top of a scission on a metal (other than a β hydrogen's), within a second, which may only thin it, and the precursor then has no rate. Nor has it where a form that wouldn't last crosses such a top, or loses one of two fragments other than H, sooner than it returns to the gas. Otherwise, where no form stays the surface is taken to be clean, though a few molecules may still break there, and where only another form does, whose layer wasn't calculated, the precursor has no rate. A layer is full by our own cut-off on what a further molecule gains, and a missing molecule's site is as it was before the inhibitor came. Further bonds, cross-links and reactions of a molecule's leftover ligands are left out, and only a few sorts of loss were searched. A form that has given off a by-product is assumed not to return, though on a hydroxylated oxide it might, by taking a neighbouring OH's proton.", "the_inhibitor's_fate": {"Mo(110)": {"note": "These leave out its decomposition, which has no calculated rate.", "r²SCAN+rVV10": ["stays unless it decomposes", "stays unless it decomposes", "stays unless it decomposes"], "rev-vdW-DF2": ["stays unless it decomposes", "stays unless it decomposes", "stays unless it decomposes"], "optB88-vdW": ["stays unless it decomposes", "stays unless it decomposes", "stays unless it decomposes"]}, "SiO₂": {"r²SCAN+rVV10": ["reacts too slowly to stay", "reacts too slowly to stay", "reacts too slowly to stay"], "rev-vdW-DF2": ["reacts too slowly to stay", "reacts too slowly to stay", "reacts too slowly to stay"], "optB88-vdW": ["reacts too slowly to stay", "reacts too slowly to stay", "reacts too slowly to stay"], "HSE06-D3(BJ)": ["reacts too slowly to stay", "reacts too slowly to stay", "reacts too slowly to stay"], "ωB97M-V": ["reacts too slowly to stay", "reacts too slowly to stay", "reacts too slowly to stay"]}}, "log10_of_the_precursor's_uptake_on_Mo(110)_over_that_on_SiO₂": {"without the inhibitor": {"r²SCAN+rVV10": [0.0, 0.0, 0.0], "rev-vdW-DF2": [0.1, 0.4, 1.0], "optB88-vdW": [0.0, 0.0, 0.1], "spread": [0.1, 0.4, 1.0]}}, "at_250_C": {"the inhibitor": "By r²SCAN+rVV10, on Mo(110) the inhibitor stays unless it decomposes, and on SiO₂ it reacts too slowly to stay. On Mo(110) no rate is given for the layer's loss by heat. On SiO₂ the inhibitor would react in about 10^4.9 s, so a longer dose or a slightly lower barrier would leave some of it. On SiO₂ the inhibitor's own barrier is rough, as its top is no saddle.", "without the inhibitor": "By r²SCAN+rVV10, on Mo(110) the precursor binds by 3.2 eV and stays, and is assumed to be taken up at every collision, which is an upper limit, as any barrier on its way in is left out. On SiO₂ the precursor is taken up by reacting (O–H* + HfCl₄ → O–HfCl₃* + HCl), at about 10^4 s⁻¹. Its calculated uptake is within tenfold on the two by all 3 methods. It's over 1 s⁻¹ on both by all 3 methods."}}, "run_times": {"about": "Measured hours of all the calculations that this pair draws on, most of which other records share. A card is a GPU.", "programs": ["dft", "dft", "PET-MAD-S 1.6.0", "simple-dftd3 1.7"], "r²SCAN+rVV10": {"core_hours": 822.56}, "rev-vdW-DF2": {"core_hours": 89.72}, "optB88-vdW": {"core_hours": 90.26}, "HSE06-D3(BJ)": {"core_hours": 2.75, "card_hours": 0.1}, "ωB97M-V": {"core_hours": 6.97, "card_hours": 0.2}, "searches, and other runs": {"core_hours": 320.08, "card_hours": 0.2}}}